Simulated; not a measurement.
{"formula": "CuCoSiS4", "space_group": "Imma", "property": "relaxed structure and formation energy", "method": {"name": "r²SCAN", "program": "dft", "known_error": "On compounds other than oxides and halides in our tests, it missed measured formation enthalpies by 0.06 eV per atom and volumes by 1.6% on average. Its competing phases and elements may have used any of our builds. Put on one zero, their energies agreed within 0.13 meV per atom in nine of ten, but about one magnetic run in fifty ended in another state."}, "notes": ["A learned potential took the relaxation's first steps, and DFT finished it. No distortion of lower symmetry was looked for, except any that an order of spins or orbitals brings, so the crystal may be unstable against one.", "The hull is built from a list of measured and predicted phases of these elements, in the same method. Most of those were relaxed by a learned potential and then loosely by DFT, which in a few left the potential's cell as it was.", "In our tests the cohesive energies of 22 transition metals missed by 0.4 eV per atom on average, and a compound carries its elements' errors in proportion.", "A label such as S1 counts that element's sites, in the structure's order.", "Our list of phases has no other structure of this formula, so none was compared.", "r²SCAN puts Cu's and Ag's filled d levels too high, so such a compound's gap is typically 0.6 to 1.1 eV too narrow, and can close."], "caution": "Some of these results are doubtful; see the notes after them.", "structure": {"cell": {"a": 6.801, "b": 6.753, "c": 9.481}, "sites": [["Cu", "4e", 0, 0.25, 0.6308], ["Co", "4c", 0.25, 0.25, 0.25], ["Si", "4a", 0, 0, 0], ["S", "8h", 0, 0.0261, 0.2392], ["S", "8i", 0.2664, 0.25, 0.489]], "relaxed_in": "r²SCAN", "before_relaxation": {"source": "a guess, made by putting other elements into a known structure and scaling its cell", "space_group": "Imma", "cell": {"a": 6.76, "b": 6.78, "c": 9.516}, "sites": [["Cu", "4e", 0, 0.25, 0.6292], ["Co", "4c", 0.25, 0.25, 0.25], ["Si", "4a", 0, 0, 0], ["S", "8h", 0, 0.0279, 0.2501], ["S", "8i", 0.2483, 0.25, 0.4853]]}}, "values": {"formation_energy_eV_per_atom": -0.623, "energy_above_hull_meV_per_atom": 0, "cohesive_energy_eV_per_atom": 4.21, "band_gap_eV": 0.66, "gap_is_direct": false, "least_direct_gap_eV": 1.03, "density_g_per_cm3": 4.25, "volume_Å3_per_atom": 15.55, "magnetic_order": "none", "dimensions_of_bonding": 3, "is_polar": false, "nearest_neighbours_Å": {"Cu–S": 2.23, "Co–S": 2.27, "Si–S": 2.28}, "neighbours": {"Cu": "4 S (2 at 2.23 and 2 at 2.26 Å) [CuS₄ tetrahedron, angles 107 to 113°]", "Co": "6 S (2 at 2.27 and 4 at 2.28 Å) [CoS₆ octahedron, angles 83 to 97°]", "Si": "6 S (2 at 2.28 and 4 at 2.32 Å) [SiS₆ octahedron, angles 84 to 96°]", "S1": "1 Cu at 2.23 Å, 1 Si at 2.28 Å and 2 Co at 2.28 Å", "S2": "1 Cu at 2.26 Å, 1 Co at 2.27 Å and 2 Si at 2.32 Å"}, "shortest_distances_of_other_pairs_Å": {"Co–Si": 3.37, "Si–Si": 3.38, "Co–Co": 3.4, "Cu–Si": 3.89, "Cu–Co": 3.95}, "lowest_mixture_of_other_formulas": [{"formula": "Cu2CoSiS4", "space_group": "I-42m", "share_of_atoms": 0.381, "formation_energy_eV_per_atom": -0.564, "structure_is_from": "the Materials Project"}, {"formula": "CuCo2S4", "space_group": "Fd-3m", "share_of_atoms": 0.333, "formation_energy_eV_per_atom": -0.516, "structure_is_from": "the Materials Project"}, {"formula": "SiS2", "space_group": "Ibam", "share_of_atoms": 0.286, "formation_energy_eV_per_atom": -0.759, "structure_is_from": "the Materials Project"}], "energy_above_that_mixture_meV_per_atom": -19}, "notes_on_the_results": {"notes": ["With a gap as narrow as this crystal's, r²SCAN can put the wrong valley lowest, as it does in Ge.", "Through its 4 S, Cu shares corners with 6 Co and 6 Si. Through its 6 S, Co shares edges with 2 Co and 4 Si, and corners with 6 Cu. Through its 6 S, Si shares edges with 4 Co and 2 Si, and corners with 6 Cu.", "The formation energy is relative to fcc Cu, ferromagnetic fcc Co (lower in r²SCAN than its usual form), diamond Si and orthorhombic S₈.", "No lower state came from starting with parallel or opposed spins.", "The band gap is indirect, from a point near k = (0.18, 0, 0) to a point near k = (0.45, 0.53, 0). The least direct gap lies at Γ. Here k is in the reciprocal axes of the conventional cell."]}, "run_times": {"relaxation_and_ground_state": ["The learned potential PET-OMat, first guess at the structure, which DFT may not use (14 atoms): 11 s on 4 vCPUs (Intel Xeon).", "r²SCAN single point, 5 runs (14 atoms): from 10 s (108 k-points, light settings) to 19 s (6×6×6 k-mesh) on 4 vCPUs (AMD EPYC), summing to 83 s.", "r²SCAN single point, 5 runs (spin-polarised, light settings): from 13 s (14 atoms, 192 k-points) to 90 s (28 atoms, 96 k-points) on 16 vCPUs (AMD EPYC), summing to 3.2 min.", "r²SCAN relaxation (14 atoms, 108 k-points, 6 steps): 10 s on 16 vCPUs (AMD EPYC).", "r²SCAN single point with band energies (14 atoms, 5×5×5 k-mesh, bands at 95 k-points): 39 s on 16 vCPUs (AMD EPYC).", "r²SCAN single point with band energies, 2 runs (14 atoms, 5×5×5 k-mesh): 14 s (bands at 20 k-points) and 17 s (bands at 30 k-points) on 4 vCPUs (AMD EPYC).", "Together these used 73 vCPU-minutes."]}}